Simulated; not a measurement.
{"material": "amorphous Hf₅₄La₄₆ oxide", "nominal_atomic_percent": {"Hf": 19.49, "La": 16.61, "O": 63.9}, "how_its_cells_were_made": "The learned potential PET-MAD-S 1.6 cooled 6 melts of about 97 atoms (starting temperature 4200 to 4500 K) at 96 to 280 K/ps, with its pressure corrected to DFT's, to 45% of their starting temperature, and then to 300 K in a few ps. VASP, in r²SCAN+rVV10 without spin, then relaxed each glass's atoms and volume at 0 K. Springs kept the hot anions from pairing. So fast a quench leaves more disorder than a real glass has, and the composition may really crystallise or unmix.", "cell": "Number 1 of 6. One cell's values scatter about the glass's.", "atoms_in_the_cell": {"Hf": 19, "La": 16, "O": 62}, "structure": {"method": "A learned potential's quench, last relaxed in r²SCAN+rVV10 by our DFT code.", "cubic_cell_side_angstrom": 11.269, "positions_angstrom": {"Hf": [[0.81, 2.27, 11.08], [8.1, 5.78, 1.66], [7.6, 4.81, 4.71], [10.49, 9.58, 10.33], [0.19, 10.41, 2.1], [9.92, 7.21, 7.15], [7.83, 1.95, 0.23], [3.51, 4.3, 7.02], [7.55, 7.07, 10.1], [4.69, 7.05, 10.8], [9.86, 10.67, 5.13], [6.13, 6.53, 7.15], [10.3, 0.82, 8.03], [5.47, 4.27, 1.17], [4.29, 9.38, 2.37], [1.98, 3.84, 3.51], [6.69, 1.03, 3.79], [4.71, 10.29, 6.96], [4.0, 1.92, 5.28]], "La": [[3.49, 1.32, 1.83], [0.1, 3.92, 6.71], [9.95, 2.56, 2.79], [1.94, 9.71, 4.99], [7.54, 9.82, 1.13], [5.14, 1.01, 9.96], [7.42, 8.41, 4.45], [9.62, 4.08, 9.75], [7.19, 2.22, 7.16], [2.02, 5.53, 0.64], [1.96, 7.29, 7.88], [2.48, 9.81, 10.7], [7.83, 9.79, 8.19], [2.15, 0.99, 8.08], [4.3, 6.32, 3.75], [10.78, 6.64, 3.84]], "O": [[8.95, 6.0, 11.08], [0.14, 0.04, 6.5], [5.47, 2.36, 0.64], [6.41, 6.21, 0.53], [11.04, 9.25, 3.9], [2.3, 10.23, 2.65], [5.71, 0.62, 5.6], [3.26, 0.16, 6.01], [3.49, 4.29, 5.0], [0.26, 2.2, 9.03], [6.28, 6.47, 5.05], [9.54, 2.67, 7.55], [9.37, 11.08, 9.4], [2.69, 1.74, 10.45], [0.69, 10.76, 9.39], [9.14, 4.81, 3.12], [0.5, 4.29, 10.76], [5.83, 6.3, 9.15], [3.11, 8.96, 6.85], [1.0, 0.62, 1.02], [7.47, 2.57, 9.58], [1.32, 3.2, 1.7], [4.2, 10.64, 0.58], [7.62, 3.86, 0.9], [6.09, 8.49, 2.57], [9.81, 10.4, 0.94], [9.23, 8.93, 6.09], [8.06, 10.67, 4.16], [2.9, 7.5, 10.01], [1.66, 5.88, 3.01], [3.81, 7.64, 1.31], [0.37, 7.09, 6.02], [0.59, 8.97, 0.5], [7.0, 0.19, 10.98], [4.64, 2.62, 7.3], [9.89, 2.28, 0.25], [10.78, 8.28, 8.66], [6.17, 0.01, 8.08], [5.36, 11.08, 2.86], [6.86, 4.64, 6.67], [4.17, 6.2, 6.92], [3.74, 4.34, 2.25], [7.93, 1.29, 2.18], [0.18, 3.94, 4.36], [7.85, 2.75, 4.7], [10.68, 0.51, 3.57], [3.79, 8.53, 4.13], [2.18, 2.72, 6.5], [3.76, 10.71, 8.74], [8.64, 8.72, 10.4], [6.45, 5.11, 2.92], [4.18, 5.08, 11.06], [8.75, 7.45, 2.59], [6.04, 8.7, 6.76], [5.17, 2.35, 3.69], [8.78, 0.27, 6.74], [10.3, 5.47, 8.05], [2.54, 1.9, 3.88], [9.01, 6.13, 5.45], [6.12, 8.49, 10.56], [7.99, 7.22, 8.08], [1.92, 4.97, 7.89]]}}, "density": {"method": "The volume that VASP's r²SCAN+rVV10 gave after the learned potential's quench.", "known_error": "It was 4% from the measured density (root mean square) in 45 oxide glasses and dense films.", "g_per_cm3": 7.66}, "thermal_conductivity": {"method": "Calculated by the harmonic theory of Allen and Feldman, in r²SCAN+rVV10 without spin, by our plane-wave PAW DFT code. That relaxed the cell's atoms again at its volume, to 0.003 eV/Å, and found its force constants by perturbation theory, at 500 eV and Γ. They were interpolated to 4×4×4 wavevectors, with the long-ranged forces of the Born charges. A mode's diffusivity sums its couplings to the others by the heat flux, and we gave that sum's delta function a Gaussian's standard deviation of 0.97 meV, which is four spacings of the lower half of the modes. The modes have Bose–Einstein statistics, and the structure is frozen at every temperature. Anharmonicity, the long free paths of sound waves, any electrons' heat and a film's interfaces are left out.", "known_error": "It usually reads low, and it failed its check on films. For about 55 bulk oxide glasses at room temperature, it gave a median 0.8 of the measured value, and 0.65 to 1.1 for eight in ten. About a quarter of those were measured as diffusivities, which we multiplied by our own heat capacities. For 19 oxide and nitride films the median was 0.8 too, but that range was 0.5 to 1.6, and it predicted the changes between one laboratory's films no better than assuming none. In–Zn and In–Ga–Zn oxides read 0.45 to 0.75, and no oxide of Hf or Zr could be checked. Other temperatures are nearly unchecked, and the cold values can be much lower still, as Si₃N₄'s was at 100 K.", "at_300_k_w_per_m_k": 0.752, "along_x_y_and_z_at_300_k_w_per_m_k": [0.776, 0.691, 0.789], "by_temperature_w_per_m_k": {"100 K": 0.415, "150 K": 0.549, "200 K": 0.643, "250 K": 0.708, "300 K": 0.752, "400 K": 0.805, "500 K": 0.833, "600 K": 0.85}}, "dielectric_response": {"method": "Perturbation theory in r²SCAN+rVV10 by our DFT code, on a shifted 2×2×2 mesh, with the ions' part from the harmonic modes at Γ. One soft mode can dominate that part in a cell.", "known_error": "These weren't themselves checked against measurements. In 356 oxide cells both constants were a median 2% above those of a method in VASP, whose static constant erred by about 25% against measured oxides. That one was 1.6 to 1.8 times too high for five of nine films with much La or Zr, and only 0.4 to 0.6 of the four highest measured constants, those of Nb₂O₅, SrTa₂O₆, LaLuO₃ and a bismuth borate.", "electronic_dielectric_constant": 4.22, "static_dielectric_constant": 26.5, "mean_born_charges_e": {"Hf": 4.83, "La": 4.17, "O": -2.56}}, "notes_on_the_results": {"remarks": ["1 of the 6 melts showed Bragg peaks at first, and ended amorphous only when cooled again, faster."]}, "run_times": ["r²SCAN+rVV10 relaxation, perturbation theory with a field and Allen–Feldman sums in our DFT code (97 atoms): 784 s on 16 vCPUs (AMD EPYC)."]}